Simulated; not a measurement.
{"material": "Pm-3m YZn(110) on P4/mmm NbRu(101)", "family": "joints between two conductors", "design": {"substrate": "NbRu", "film": "YZn", "fit": 1}, "method": "One abrupt interface between two stoichiometric slabs in vacuum, at 0 K, with the film strained to the substrate. Indices are on the axes of each space group's standard setting. Each crystal was relaxed beforehand in r²SCAN+rVV10 in VASP. The learned potential PET-MAD ranked its faces and endings, and with D3 chose the arrangement, and but for magnetic metals and some other magnets set the film's thinning and inner displacements and each slab's far face, which DFT holds as they are. r²SCAN+rVV10 in our DFT code (PAW, 480 eV, dipole correction) relaxed up to 6 Å on each side of the interface, and the same atoms of each slab alone, for up to three pairs of endings. The values are those of the pair with the highest work of separation less the cost of its two cuts, which is the potential's less what the bare slabs gain in DFT.", "check_against_measurements": {"summary": "The works were compared with published values for 30 pairs. The 6 pairs of solid elements, whose values rest on estimated surface energies, were 0.27 J/m² off (root mean square), but the 24 of a metal on a carbide, nitride or boride, mostly measured as liquid drops and then raised by 28% (the median by which the solid metals' calculated surface energies exceed their liquids' measured surface tensions), were 1.3 J/m² too high on average, and their differences hardly beat predicting none (1.15 against 1.26 J/m²). The work functions of 41 faces, nearly all of elements, were 0.31 eV off, and 0.11 eV too low on average. Works between other compounds, and the distance, are unchecked. About a fifth of the library was added after this comparison: most of its magnets, ordered alloys and semimetals, every crystal of over 24 atoms, and those with Pr, Nd or a noble gas.", "properties": {"work of separation": {"bar": "missed, with an error in a change of 1.18 J/m², against a bar of 0.45 and 1.44 for predicting no change", "least_change_taken_as_resolved": "1.45 J/m²"}, "contact potential": {"bar": "missed, with an error in a change of 0.41 eV, against a bar of 0.30 and 0.82 for predicting no change", "least_change_taken_as_resolved": "0.45 eV"}}}, "warnings": ["Nothing tests how far the two crystals would react in time, or whether this interface could be grown. Other faces, endings or oxygen contents can give very different values."], "substrate": {"formula": "NbRu", "space_group": "P4/mmm", "lattice_lengths_A": [3.039, 3.039, 3.399], "face": "(101)", "cells_in_the_ending": 1, "outer_planes_before_relaxing": "NbRu, NbRu at 2.3 Å", "on_the_relaxed_bare_face": "each element's outermost atom lies at a depth of 0.0 Å for Nb and 0.2 Å for Ru", "bare_work_function_eV": 4.52}, "film": {"formula": "YZn", "space_group": "Pm-3m", "lattice_lengths_A": [3.553, 3.553, 3.553], "face": "(110)", "cells_in_the_ending": 1, "outer_planes_before_relaxing": "YZn, YZn at 2.5 Å", "on_the_relaxed_bare_face": "each element's outermost atom lies at a depth of 0.0 Å for Y and 0.1 Å for Zn", "note": "The lattice lengths are the unstrained crystal's, and the bare levels the strained film's.", "bare_work_function_eV": 3.69}, "fit": "3 cells of YZn(110) on 4 of NbRu(101), with [1-11] along [010], in 55.4 Å² and 78 atoms; the film is strained by +4.8% and −1.2% in the plane and −1.4% along its normal", "values": {"work_of_separation_J_per_m2": 3.28, "shortest_distance_across_A": 2.73, "contact_potential_eV": -0.83}, "standard_errors": {}, "definitions": {"work_of_separation_J_per_m2": "The energy to part the interface into two relaxed slabs, with the film still strained.", "shortest_distance_across_A": "The shortest distance between an atom of the substrate and one of the film.", "contact_potential_eV": "The film's work function less the substrate's, on the bare faces that join."}, "search": ["the learned potential PET-MAD, with D3's dispersion, relaxed 32 placings, and has a work of separation of 3.42 J/m² for this one", "NbRu ends, before relaxing and in one cell of its face, in NbRu, NbRu at 2.3 Å", "YZn ends, before relaxing and in one cell of its face, in YZn, YZn at 2.5 Å"], "other_endings": [], "bonding": "shortest distance across 2.73 Å (Zn–Ru, the film's atom first); contacts within 1.17 times their covalent radii and 0.7 Å of both atoms' shortest: Zn–Ru 7.2 per nm² at 2.73–2.91 Å, Zn–Nb 10.8 per nm² at 2.78–3.02 Å, Y–Ru 7.2 per nm² at 2.94–3.01 Å, Y–Nb 10.8 per nm² at 3.03–3.33 Å", "structure": {"cell_A": [[6.077, 0.0, 0.0], [0.0, 9.118, 0.0], [0.0, 0.0, 38.4]], "symbols": "Nb Ru Nb Ru Nb Ru Nb Ru Nb Ru Nb Ru Nb Ru Nb Ru Nb Ru Nb Ru Nb Ru Nb Ru Nb Ru Nb Ru Nb Ru Nb Ru Nb Ru Nb Ru Nb Ru Nb Ru Nb Ru Nb Ru Nb Ru Nb Ru Y Zn Y Zn Y Zn Y Zn Y Zn Y Zn Y Zn Y Zn Y Zn Y Zn Y Zn Y Zn Y Zn Y Zn Y Zn", "substrate_atoms": 48, "positions_from_the_learned_potential_A": [[0.0, 3.11, 7.38], [1.53, 0.83, 7.61], [0.0, 0.82, 9.68], [1.52, 3.11, 9.59], [0.0, 3.04, 11.92], [1.52, 0.76, 11.92], [6.07, 0.18, 14.09], [1.52, 2.45, 14.3], [6.07, 2.45, 16.41], [1.51, 0.18, 16.48], [6.01, 0.14, 18.72], [1.51, 2.5, 18.53], [0.0, 7.66, 7.38], [1.53, 5.39, 7.61], [0.0, 5.38, 9.68], [1.52, 7.67, 9.59], [0.0, 7.6, 11.92], [1.52, 5.32, 11.92], [0.0, 4.78, 14.1], [1.52, 7.02, 14.34], [6.07, 7.01, 16.49], [1.54, 4.73, 16.44], [0.06, 4.76, 18.72], [1.52, 7.0, 18.62], [3.04, 3.11, 7.38], [4.56, 0.83, 7.61], [3.04, 0.82, 9.68], [4.56, 3.11, 9.59], [3.04, 3.04, 11.92], [4.56, 0.76, 11.92], [3.03, 0.18, 14.1], [4.54, 2.45, 14.3], [3.03, 2.45, 16.42], [4.53, 0.16, 16.45], [2.92, 0.23, 18.82], [4.54, 2.4, 18.54], [3.04, 7.66, 7.38], [4.56, 5.39, 7.61], [3.04, 5.38, 9.68], [4.56, 7.67, 9.59], [3.04, 7.6, 11.92], [4.56, 5.32, 11.92], [3.04, 4.78, 14.1], [4.55, 7.01, 14.34], [3.03, 7.01, 16.53], [4.56, 4.71, 16.47], [3.15, 4.68, 18.83], [4.54, 7.03, 18.63], [2.03, 5.53, 31.02], [5.07, 5.53, 30.97], [4.05, 4.01, 28.58], [3.04, 7.05, 28.62], [2.02, 5.53, 26.12], [5.06, 5.53, 26.12], [4.02, 4.02, 23.56], [3.04, 7.05, 23.72], [1.75, 5.69, 21.32], [4.81, 5.45, 21.05], [4.05, 8.57, 31.02], [1.02, 8.57, 30.97], [0.0, 7.05, 28.58], [5.07, 0.97, 28.62], [4.05, 8.57, 26.12], [1.01, 8.57, 26.12], [0.0, 7.05, 23.77], [5.09, 1.06, 23.72], [4.32, 8.41, 21.33], [1.27, 8.64, 21.07], [6.08, 2.49, 31.02], [3.04, 2.49, 30.97], [2.03, 0.98, 28.58], [1.02, 4.01, 28.62], [6.07, 2.49, 26.12], [3.04, 2.49, 26.12], [2.05, 0.96, 23.57], [0.99, 3.93, 23.72], [6.07, 2.48, 21.06], [3.04, 2.45, 20.81]], "relaxed_positions_A": [[0.0, 3.11, 7.38], [1.53, 0.83, 7.61], [0.0, 0.82, 9.68], [1.52, 3.11, 9.59], [0.0, 3.04, 11.92], [1.52, 0.76, 11.92], [6.07, 0.16, 14.06], [1.52, 2.43, 14.29], [6.08, 2.41, 16.36], [1.51, 0.15, 16.46], [6.0, 0.13, 18.67], [1.52, 2.47, 18.53], [0.0, 7.66, 7.38], [1.53, 5.39, 7.61], [0.0, 5.38, 9.68], [1.52, 7.67, 9.59], [0.0, 7.6, 11.92], [1.52, 5.32, 11.92], [0.01, 4.76, 14.07], [1.52, 7.0, 14.36], [6.07, 6.97, 16.47], [1.55, 4.69, 16.44], [0.07, 4.71, 18.67], [1.51, 6.94, 18.64], [3.04, 3.11, 7.38], [4.56, 0.83, 7.61], [3.04, 0.82, 9.68], [4.56, 3.11, 9.59], [3.04, 3.04, 11.92], [4.56, 0.76, 11.92], [3.03, 0.16, 14.06], [4.55, 2.44, 14.29], [3.04, 2.42, 16.39], [4.53, 0.13, 16.44], [2.91, 0.2, 18.77], [4.55, 2.37, 18.54], [3.04, 7.66, 7.38], [4.56, 5.39, 7.61], [3.04, 5.38, 9.68], [4.56, 7.67, 9.59], [3.04, 7.6, 11.92], [4.56, 5.32, 11.92], [3.04, 4.76, 14.06], [4.56, 6.99, 14.36], [3.04, 6.97, 16.5], [4.56, 4.67, 16.46], [3.17, 4.62, 18.78], [4.56, 7.04, 18.64], [2.03, 5.5, 31.02], [5.07, 5.5, 30.96], [4.06, 3.99, 28.57], [3.04, 7.03, 28.62], [2.02, 5.51, 26.11], [5.06, 5.51, 26.11], [4.01, 3.98, 23.54], [3.03, 7.03, 23.71], [1.78, 5.62, 21.3], [4.84, 5.45, 21.01], [4.05, 8.54, 31.02], [1.02, 8.54, 30.96], [0.0, 7.03, 28.57], [5.07, 0.95, 28.62], [4.05, 8.55, 26.11], [1.01, 8.55, 26.11], [-0.0, 7.03, 23.77], [5.07, 1.05, 23.71], [4.3, 8.43, 21.31], [1.25, 8.6, 21.03], [6.08, 2.46, 31.02], [3.04, 2.46, 30.96], [2.03, 0.95, 28.57], [1.02, 3.99, 28.62], [6.08, 2.47, 26.11], [3.04, 2.47, 26.11], [2.06, 0.95, 23.55], [1.0, 3.9, 23.71], [6.08, 2.46, 21.05], [3.04, 2.42, 20.81]], "largest_force_eV_per_A": 0.058}, "run_times": ["structure search with the learned potential PET-MAD and D3 (78 atoms): 110 s on 16 vCPUs (AMD EPYC).", "r²SCAN+rVV10 relaxation of a slab in our DFT code, 3 runs (30 to 78 atoms): 33 to 218 s each on 16 vCPUs (Intel Xeon).", "r²SCAN+rVV10 single point of a slab in our DFT code, 3 runs (30 to 78 atoms): 61 to 203 s each on 16 vCPUs (Intel Xeon)."]}